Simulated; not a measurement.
{"step": "the N vacancy + H₂ → 2 H on its cations, in a cell of charge +1", "site": "a vacancy of N", "place": "1.6 Å into the GaN from interface 1, the Ga face, (0001), of GaN under Al₀.₂₅Ga₀.₇₅N", "stack": "Al₀.₂₅Ga₀.₇₅N on GaN(0001)", "series": ["the reactions of one N vacancy (at N133, a vacancy of N) in a stack of Al₀.₂₅Ga₀.₇₅N on GaN(0001), by the reagent", "the step the N vacancy + H₂ → 2 H on its cations, in a cell of charge +1, at the N vacancy of GaN in a stack of Al₀.₂₅Ga₀.₇₅N on GaN(0001), by its depth at interface 1, the Ga face, (0001), of GaN under Al₀.₂₅Ga₀.₇₅N"], "model": "The clean cell has 320 atoms and is 12.7 × 11.0 Å in the plane. It repeats 13 Å of GaN and 13 Å of Al₀.₂₅Ga₀.₇₅N, with no vacuum. The cell is a coherent (0001) superlattice of 13 Å of GaN and 13 Å of Al₀.₂₅Ga₀.₇₅N, with GaN's r²SCAN lattice constant in the plane (a = 3.184 Å). The Al₀.₂₅Ga₀.₇₅N is stretched by 0.7%. An alloy is ordered, so that each site's four neighbours have their sublattice's mean composition, and its band edges differ somewhat from a random one's. The stack has no carriers to screen its interfaces' polarisation charges, so each layer has a field, and there is no electron gas. It was built from the ideal lattices, and r²SCAN relaxed its atoms and its period.", "method": "Plane-wave PAW DFT in our DFT code, with waves that fade out about a cutoff of 510 eV and end at 561, the one k-point (¼, ¼, ¼) and 0.01 eV of Gaussian smearing. A model of springs sketched routes for this step, with its possible partners and the sides from which they meet. A learned potential followed those, and proposed 4 routes. The meta-GGA r²SCAN took a single point at each one's top, and relaxed the ends of each, with all atoms free in a fixed lattice. It ran a climbing-image nudged elastic band of five inner images on 4 of them, and the one with about the lowest top is given, with a preference for the named bonds and for low ends. The screened hybrid HSE06 then relaxed that route's ends and band again. The values in the double range-separated hybrid HISS are single points on HSE06's structures. A charge's periodic images are removed by this study's own solution of Komsa and Pasquarello's model for layered dielectrics. A band edge is the bulk's in the same functional, lined up by the potential in its layer. Every functional's start, top and end were solved with a search for lower electronic states. This is one step at one site of one model, and another mechanism can be lower. The energies have no vibrations, tunnelling or temperature.", "known_errors": "Against 10 measured activation energies of H₂'s reaction with dangling bonds and of the H's loss, with zero-point terms, HSE06 was 0.35 eV off on average (16% of their size). That missed our marks, but beat predicting no change between like cases. The others' mean misses were: HISS 0.36 eV (17%), r²SCAN 0.39 eV (18%). At the Si and Ge of a channel, its barriers counted from H₂ in the gas were on average 0.33 eV too low (21%), and its energies to free an H atom 0.48 eV too high (18%). Some of the measured barriers count from H₂ dissolved in the oxide, which could move that first error by 0.1 eV (6%) either way. Those are all in Si, SiGe, SiC or SiO₂, and no other material's, passivant's or step's energy was checked. In 162 cases drawn at random, a wider search from another seed found a top over 0.1 eV lower in r²SCAN for 11, by up to 1.05 eV (65% of its barrier). In 124 cases, VASP's r²SCAN barrier on the same structures differed by 0.01 eV on average (0.9%).", "conventions": "The reaction energy is the end's less the start's. Each is this route's own local minimum, with the reactants or the products side by side, and their lowest form can lie well under it. Atoms keep their numbers in the clean stack, but for added ones and the site's own H, which follow those, and z runs across the layers. Each near atom is given in one periodic image, so a bond may cross the cell's edge. An IAO charge is an atom's charge in our DFT code's intrinsic atomic orbitals. This thin cell's gap is wider than the bulk's, so it can hold a carrier on atoms that it would leave in a thick layer.", "bonds_in_HSE06": {"broken": ["H321–H322"], "formed": ["Ga117–H321", "Ga145–H321", "Ga153–H322", "Ga160–H322"]}, "barrier_eV": {"HSE06": 0.17, "HISS": 0.17, "r²SCAN": 0.12}, "reverse_barrier_eV": {"HSE06": 1.97, "HISS": 2.2, "r²SCAN": 1.97}, "reaction_energy_eV": {"HSE06": -1.8, "HISS": -2.02, "r²SCAN": -1.85}, "agreement_of_the_functionals": {"spread_of_the_barrier": "0.05 eV, or 29% of HSE06's barrier", "all_give_the_reaction_energy_one_sign": true}, "paths": {"HSE06": {"distance_along_it_angstrom": [0.0, 0.51, 1.07, 1.55, 2.08, 2.64, 3.12], "uncorrected_energy_eV": [0.0, 0.05, 0.17, -0.36, -1.25, -1.7, -1.8], "lengths_angstrom": {"Ga117–H321": [2.06, 1.89, 1.71, 1.6, 1.63, 1.71, 1.73], "Ga145–H321": [2.54, 2.44, 2.33, 2.3, 2.1, 1.76, 1.71], "Ga153–H322": [2.93, 2.61, 2.26, 1.93, 1.69, 1.68, 1.71], "Ga160–H321": [2.56, 2.54, 2.53, 2.53, 2.51, 2.58, 2.77], "Ga160–H322": [2.17, 2.15, 2.07, 1.94, 1.91, 1.77, 1.7], "H321–H322": [0.77, 0.79, 0.91, 1.35, 1.74, 1.85, 1.86]}}, "r²SCAN": {"distance_along_it_angstrom": [0.0, 0.47, 0.95, 1.5, 2.01, 2.55, 3.03], "uncorrected_energy_eV": [0.0, 0.04, 0.11, -0.45, -1.31, -1.75, -1.85], "lengths_angstrom": {"Ga117–H321": [2.03, 1.86, 1.71, 1.59, 1.62, 1.7, 1.72], "Ga145–H321": [2.53, 2.44, 2.36, 2.29, 2.07, 1.76, 1.71], "Ga153–H322": [2.88, 2.59, 2.29, 1.91, 1.68, 1.68, 1.71], "Ga160–H321": [2.55, 2.52, 2.51, 2.51, 2.5, 2.58, 2.76], "Ga160–H322": [2.15, 2.13, 2.06, 1.93, 1.89, 1.76, 1.7], "H321–H322": [0.77, 0.8, 0.9, 1.37, 1.73, 1.85, 1.86]}}}, "hydrogen's_vibrations_in_r²SCAN": {"moving_atoms_with_all_others_held": ["H321", "H322"], "harmonic_modes_per_cm": {"start": [501, 725, 820, 894, 1039, 3662], "top": ["397i", 616, 941, 1058, 1400, 2124], "end": [593, 739, 819, 1295, 1526, 1640]}, "zero_point_energy_to_add_eV": {"barrier": {"H": -0.093, "D": -0.066}, "reverse_barrier": {"H": -0.029, "D": -0.021}, "reaction_energy": {"H": -0.064, "D": -0.045}}}, "rates": {"about": "Estimates as (kT/h) exp(−barrier/kT), with any zero-point term above, and with no entropy or tunnelling. They are for atoms that already lie as at that end, so the supply of a reactant isn't in them. A barrier under 0.15 eV has none, nor has a path with no top between its ends, or an end that is held or that lies over a dip. The isotope ratio is from the harmonic partition functions of the modes above. An error of 0.1 eV is a factor of 18 at 125 °C, and of 6 at 400 °C.", "reverse at 125 °C": {"log10_per_second": {"HSE06": -11.7, "HISS": -14.6, "r²SCAN": -11.7}, "spread_in_decades": 2.9, "rate_over_that_with_D_for_every_moving_H": 1.4}, "reverse at 400 °C": {"log10_per_second": {"HSE06": -1.4, "HISS": -3.1, "r²SCAN": -1.4}, "spread_in_decades": 1.7, "rate_over_that_with_D_for_every_moving_H": 1.4}}, "electrons_in_HSE06": {"gap of GaN, eV": 3.21, "start": {"iao_charges": {"H321": 0.01, "H322": 0.04, "Ga145": 0.71, "Ga153": 0.55, "Ga160": 0.69, "Ga117": 0.87}, "localised orbitals over the valence edge of GaN": [{"eV": 0.32, "spin": "both", "filling": 1.0, "largest_shares": {"Ga153": 0.17, "H322": 0.11, "Ga160": 0.09, "Ga145": 0.08}}, {"eV": 3.49, "spin": "both", "filling": 0.0, "largest_shares": {"Ga145": 0.12, "Ga160": 0.11, "H322": 0.07, "Ga153": 0.05}}]}, "top": {"iao_charges": {"H321": -0.1, "H322": 0.06, "Ga145": 0.83, "Ga153": 0.55, "Ga160": 0.68, "Ga117": 0.82}, "localised orbitals over the valence edge of GaN": [{"eV": 0.72, "spin": "both", "filling": 1.0, "largest_shares": {"H322": 0.14, "Ga153": 0.14, "H321": 0.14, "Ga160": 0.08}}, {"eV": 3.45, "spin": "both", "filling": 0.0, "largest_shares": {"Ga145": 0.14, "H322": 0.11, "Ga160": 0.07, "N137": 0.05}}]}, "end": {"iao_charges": {"H321": -0.18, "H322": -0.18, "Ga145": 0.79, "Ga153": 0.8, "Ga160": 0.8, "Ga117": 0.81}, "localised orbitals over the valence edge of GaN": [{"eV": 3.85, "spin": "both", "filling": 0.0, "largest_shares": {"H321": 0.1, "Ga145": 0.08, "H322": 0.07, "Ga117": 0.06}}]}}, "ends_in_HSE06": {"start": [{"atom": "H321", "bonds_angstrom": {"H322": 0.769}}, {"atom": "H322", "bonds_angstrom": {"H321": 0.769}}, {"atom": "Ga145", "bonds_angstrom": {"N161": 1.902, "N137": 1.916, "N141": 1.944}, "bond_angles_degrees": [109.7, 111.6, 114.7]}, {"atom": "Ga153", "bonds_angstrom": {"N169": 1.971, "N142": 1.978, "N129": 1.98}, "bond_angles_degrees": [104.9, 106.3, 107.8]}, {"atom": "Ga160", "bonds_angstrom": {"N176": 1.916, "N139": 1.922, "N132": 1.953}, "bond_angles_degrees": [108.6, 110.3, 115.2]}, {"atom": "Ga117", "bonds_angstrom": {"N105": 1.875, "N112": 1.892, "N97": 1.893}, "bond_angles_degrees": [117.9, 118.2, 120.4]}], "end": [{"atom": "H321", "bonds_angstrom": {"Ga145": 1.714, "Ga117": 1.733}, "bond_angles_degrees": [149.0]}, {"atom": "H322", "bonds_angstrom": {"Ga160": 1.703, "Ga153": 1.713}, "bond_angles_degrees": [158.7]}, {"atom": "Ga145", "bonds_angstrom": {"H321": 1.714, "N141": 1.903, "N137": 1.906, "N161": 1.933}, "bond_angles_degrees": [96.3, 97.2, 111.1, 111.4, 116.6, 123.5]}, {"atom": "Ga153", "bonds_angstrom": {"H322": 1.713, "N142": 1.905, "N169": 1.916, "N129": 1.93}, "bond_angles_degrees": [93.7, 93.9, 110.8, 112.3, 117.4, 127.6]}, {"atom": "Ga160", "bonds_angstrom": {"H322": 1.703, "N139": 1.907, "N176": 1.917, "N132": 1.929}, "bond_angles_degrees": [93.7, 94.4, 110.9, 112.2, 117.5, 127.2]}, {"atom": "Ga117", "bonds_angstrom": {"H321": 1.733, "N97": 1.905, "N105": 1.914, "N112": 1.916}, "bond_angles_degrees": [87.1, 110.1, 111.7, 113.2, 116.4, 116.5]}]}, "near_atoms_in_HSE06_angstrom": {"start": {"H322": [-0.54, 0.33, -0.34], "H321": [-1.1, 0.64, -0.78], "Ga160": [0.3, 1.76, 1.05], "Ga117": [0.24, -0.12, -2.14], "Ga145": [-1.39, -1.12, 1.04], "Ga153": [1.73, -0.97, 0.96], "N132": [-1.3, 2.61, 0.31], "N141": [-2.91, -0.15, 0.32], "N112": [0.27, 1.75, -2.37], "N97": [-1.37, -1.09, -2.37], "N105": [1.86, -1.05, -2.32], "N137": [-1.34, -2.89, 0.3], "N139": [1.85, 2.63, 0.3], "N129": [1.82, -2.84, 0.3], "Ga116": [-1.33, 2.64, -1.66], "Ga125": [-2.95, -0.15, -1.66], "N161": [-1.35, -1.05, 2.94], "N142": [3.39, -0.12, 0.31], "N176": [0.23, 1.74, 2.96], "Ga152": [-2.91, 1.7, 0.96], "Ga181": [0.26, -0.13, 3.56], "Ga121": [-1.34, -2.9, -1.67], "N169": [1.84, -1.07, 2.93], "Ga151": [3.45, 1.71, 0.95], "N104": [-2.92, 1.7, -2.29], "Ga96": [0.26, 1.77, -4.33], "Ga81": [-1.39, -1.08, -4.34], "Ga154": [-4.54, -1.06, 0.95], "Ga185": [-1.34, -2.91, 3.56], "Ga89": [1.88, -1.07, -4.32], "Ga187": [1.87, 2.64, 3.56], "N69": [0.25, -0.13, -4.86], "Ga147": [1.85, 4.48, 0.94], "Ga190": [3.43, -0.13, 3.53], "Ga146": [5.0, -1.05, 0.94]}, "top, those over 0.1 Å from the start": {"H322": [0.0, 0.0, 0.0], "H321": [-0.64, 0.15, -0.64], "Ga145": [-1.52, -1.17, 1.07]}, "end, those over 0.1 Å from the start": {"H322": [0.94, 0.29, 0.9], "H321": [-0.33, -0.5, -0.21], "Ga160": [0.35, 1.87, 1.06], "Ga117": [0.15, -0.19, -1.85], "Ga145": [-1.48, -1.14, 0.88], "Ga153": [2.02, -1.04, 1.06], "N112": [0.25, 1.68, -2.27], "N161": [-1.3, -1.02, 2.8], "N142": [3.49, -0.1, 0.3]}}, "other_routes_in_r²SCAN": ["Its top lies 0.06 eV over the given one's.", "It came to the given one's energies again.", "Its top lies 0.01 eV over the given one's."], "in_a_second_code_eV": {"about": "r²SCAN single points on the same structures, over the start and uncorrected.", "VASP 6.6.1": {"top": 0.11, "end": -1.84}, "our DFT code": {"top": 0.11, "end": -1.85}}, "run_times": ["r²SCAN relaxation in our DFT code (320 atoms): 90 s on 16 vCPUs (AMD EPYC).", "r²SCAN single point with a search for lower states in our DFT code, 4 runs (320 to 321 atoms): 120 to 156 s each on 32 vCPUs (AMD EPYC).", "searches for saddles and their ends with a learned potential, and not DFT (321 atoms): 31 s on one shared H100.", "r²SCAN single point in our DFT code, 4 runs (321 atoms): 79 to 236 s each on 16 vCPUs (AMD EPYC, Intel Xeon).", "r²SCAN relaxation of a reaction's end in our DFT code, 9 runs (321 atoms): 72 to 631 s each on 16 vCPUs (AMD EPYC, Intel Xeon).", "r²SCAN elastic band in our DFT code, 4 runs (321 atoms): 734 to 1,582 s each on 32 vCPUs (AMD EPYC, Intel Xeon).", "HSE06 relaxation in our DFT code (320 atoms): 226 s on 32 vCPUs (AMD EPYC).", "HSE06 single point with a search for lower states in our DFT code (320 atoms): 52 s on one H200.", "HSE06 relaxation of a reaction's end in our DFT code, 2 runs (321 atoms): 182 to 342 s each on 32 vCPUs (AMD EPYC).", "HSE06 elastic band in our DFT code (321 atoms): 126 s on one H100.", "HSE06 single point with a search for lower states in our DFT code, 3 runs (321 atoms): 52 to 55 s each on one H100.", "HISS single point with a search for lower states in our DFT code, 3 runs (321 atoms): 67 to 68 s each on one H100.", "HISS single point with a search for lower states in our DFT code (320 atoms): 78 s on one H200.", "r²SCAN displacements of hydrogen in our DFT code, 3 runs (321 atoms): 707 to 1,162 s each on 16 vCPUs (AMD EPYC, Intel Xeon, Intel Xeon Platinum 8488C)."]}